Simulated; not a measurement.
{"formula": "C4H14N3O12S2Tb", "space_group": "P-1", "property": "band gap", "method": {"name": "HSE06, without phonons or spin–orbit coupling", "program": "our DFT code", "known_error": "In our tests on crystals of molecules or rare-gas atoms, HSE06's gap was 2 to 4.6 eV narrower than our G₀W₀'s and 3.8 narrower than one measured band gap, though 0.3 above one edge of absorption."}, "notes": ["The nitrate ion also absorbs light near 4.1 eV, by an excitation within the ion, which a band gap leaves out (in water at 303 nm: Holliman et al., 2017, Sci. Rep. 7, 11105).", "Real 4f levels can lie within the gap, and absorb light below it.", "Coordinates of k are in the reciprocal axes of the conventional cell.", "The remaining notes are on the crystal's structure and ground state.", "Tb is calculated as trivalent, with its 4f electrons held in the core, so their moment and levels are left out. Its PAW file is pslibrary's, regenerated with an added f projector that was set by agreement with VASP."], "caution": "The crystal's structure or ground state is in some doubt; see the notes after the results.", "values": {"band_gap_eV": 4.64, "gap_type": "indirect, but nearly direct", "valence_top_at": "Γ", "conduction_bottom_at": "zone-boundary point k = (0.5, 0, 0)", "least_direct_gap_eV": 4.67, "least_direct_gap_at": "Γ"}, "structure": {"cell": {"a": 7.885, "b": 7.799, "c": 13.814, "alpha": 74.25, "beta": 84.42, "gamma": 66.16}, "sites": [["N", "2i", 0.0216, 0.0763, 0.1089], ["N", "2i", 0.1141, 0.7931, 0.5963], ["N", "2i", 0.3681, 0.355, 0.869], ["H", "2i", 0.012, 0.6745, 0.1047], ["H", "2i", 0.0658, 0.3118, 0.7112], ["H", "2i", 0.0665, 0.4333, 0.3404], ["H", "2i", 0.1101, 0.4154, 0.157], ["H", "2i", 0.103, 0.6121, 0.3853], ["H", "2i", 0.2365, 0.5322, 0.068], ["H", "2i", 0.2294, 0.2685, 0.5], ["H", "2i", 0.2857, 0.8219, 0.3906], ["H", "2i", 0.3075, -0.0311, 0.2703], ["H", "2i", 0.2786, 0.4022, 0.5735], ["H", "2i", 0.3983, 0.9438, 0.9078], ["H", "2i", 0.4247, 0.3333, 0.47], ["H", "2i", 0.4732, 0.7221, 0.3091], ["H", "2i", 0.4672, 0.7285, 0.9717], ["Tb", "2i", 0.2958, 0.7589, 0.7764], ["C", "2i", 0.0669, 0.5783, 0.3206], ["C", "2i", 0.1384, 0.5459, 0.1294], ["C", "2i", 0.3372, 0.2936, 0.5304], ["C", "2i", 0.3832, 0.8508, 0.3334], ["O", "2i", 0.0473, 0.0286, 0.8268], ["O", "2i", 0.0248, 0.8321, 0.6744], ["O", "2i", 0.055, 0.7425, 0.8967], ["O", "2i", 0.0387, 0.7921, 0.5232], ["O", "2i", 0.1514, 0.0084, 0.0566], ["O", "2i", 0.2852, 0.4451, 0.7849], ["O", "2i", 0.2871, 0.7517, 0.599], ["O", "2i", 0.3413, 0.0328, 0.6952], ["O", "2i", 0.3944, 0.1871, 0.9096], ["O", "2i", 0.4233, 0.813, 0.9051], ["O", "2i", 0.4027, 0.3851, 0.2688], ["O", "2i", 0.4246, 0.4513, 0.9103], ["S", "2i", 0.241, 0.5803, 0.2281], ["S", "2i", 0.476, 0.068, 0.6124]], "relaxed_in": "r²SCAN+rVV10", "starting_structure": "a measured one from the Crystallography Open Database"}, "ground_state": {"method": "r²SCAN+rVV10", "program": "our DFT code", "energy_above_hull_meV_per_atom": 503, "band_gap_eV": 3.45, "magnetic_order_without_4f_moments": "none"}, "notes_on_the_results": {"notes": ["The remaining notes are on the crystal's structure and ground state.", "The crystal's relaxation moved far from the starting structure.", "Tb's filled 4f level can really lie above the anions' bands, and narrow the gap greatly. Tb₂O₃'s measured optical gap is 3.8 eV (quoted by Gillen et al., arXiv:1208.0503), while in our test HSE06 gave 5.1 with Tb's 4f shell frozen."]}, "run_times": {"this_property": ["Our DFT code, HSE06 single point with band energies (72 atoms, 12 k-points, bands at 6 k-points): 7.9 min on 32 vCPUs (Intel Xeon)."]}}